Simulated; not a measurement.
{"formula": "SrFeBP2O8(OH)2", "space_group": "C2/c", "property": "Bader charges", "method": {"name": "r²SCAN+U (U = 2.5 eV on Fe), with Bader's analysis of the density", "program": "our DFT code", "known_error": "In our tests on over 100 crystals, our DFT code's and VASP's mean charges of an element differed by 0.01 e in the median, and by about 0.3 e at most, in perchlorates, where our DFT code's match a calculation with all the electrons."}, "notes": ["Sites are numbered by element in the order of the structure's list, and are given only where an element's atoms differ by 0.05 e or more.", "A Bader charge is not an oxidation state: in a salt it's usually smaller, and in an alloy it also counts how the atoms share the space.", "Our own script averages the atoms' charges, and gives any maximum of the density on a bond between two like atoms of a non-metal or metalloid to those atoms.", "The remaining notes are on the crystal's structure and ground state.", "In our tests on oxides, the gap in r²SCAN with a U missed measured ones by 0.5 eV on average, and was about as often too wide as too narrow.", "r²SCAN+U can choose the wrong magnetic order, or give one to a crystal that really has none."], "structure": {"cell": {"a": 10.43, "b": 8.331, "c": 9.336, "beta": 117.18}, "sites": [["Sr", "4e", 0, 0.1505, 0.25], ["Fe", "4c", 0.25, 0.25, 0], ["H", "8f", 0.0208, 0.305, 0.5911], ["B", "4e", 0, 0.5363, 0.25], ["P", "8f", 0.2187, 0.0641, 0.6787], ["O", "8f", 0.0552, 0.3648, 0.8953], ["O", "8f", 0.1136, 0.4246, 0.2582], ["O", "8f", 0.1431, 0.1911, 0.5538], ["O", "8f", 0.1744, 0.1093, 0.1164], ["O", "8f", 0.1848, 0.083, 0.8221]], "relaxed_in": "r²SCAN+U (U = 2.5 eV on Fe)", "starting_structure": "a calculated one from the Materials Project"}, "values": {"mean_charges_e": {"Sr": 1.71, "Fe": 2.05, "H": 0.65, "B": 2.45, "P": 3.88, "O": -1.53}, "charges_of_unlike_sites_e": {"O1": -1.42, "O2": -1.61, "O3": -1.55, "O4": -1.52, "O5": -1.53}, "mean_basin_volumes_Å3": {"Sr": 16.4, "Fe": 7.5, "H": 1.5, "B": 1.1, "P": 2.8, "O": 14.7}}, "ground_state": {"method": "r²SCAN+U", "program": "our DFT code", "energy_above_hull_meV_per_atom": 0, "magnetic_order": "antiferromagnetic"}, "notes_on_the_results": {"notes": ["The remaining notes are on the crystal's structure and ground state.", "The crystal's relaxation began in space group P-1 with 34 atoms in the primitive cell, and ended within 0.03 Å of the higher symmetry of space group C2/c."]}, "run_times": {"this_property": ["Our DFT code, r²SCAN+U single point with Bader charges (34 atoms, 120 k-points, spin-polarised): 67 s on 16 vCPUs (AMD EPYC)."]}}